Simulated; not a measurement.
{"formula": "CsLiMoF6", "space_group": "C2", "property": "magnetic ordering temperature, exchange couplings and magnons", "method": {"name": "r²SCAN+U (U = 2.7 eV on Mo) fit to collinear orders' energies, with a classical Monte Carlo", "program": "The DFT code and UppASD 6.0.2", "known_error": "On oxides and fluorides with a U it was mostly too low, and came within a quarter of the measured ordering temperature for 7 of 9 in our first test but only 1 of 11 in a second, where it gave 0.1 to 2 times the measured one, and it was far too high for a ferromagnetic iodide."}, "notes": ["These values belong to the calculated collinear order, which may well not be the real one, and another order would have others.", "The couplings are from the energies of collinear orders, with the relaxed crystal held. 20 runs were made, in cells of up to 36 atoms. The k-meshes have 18 to 45 points.", "The Curie–Weiss temperature is much rougher than an ordering temperature, and can have the wrong sign where couplings compete.", "A coupling's neighbours are the number of such pairs that an atom of its first site has, on average.", "With the same couplings, quantum spins S would have mean-field and Curie–Weiss temperatures (S + 1)/S times as large as these classical ones.", "With a U the couplings and magnons may still be too strong. Classical spins order too low, which can hide that in the temperature.", "The remaining notes are on the crystal's structure and ground state.", "The gap in r²SCAN+U may be too narrow, but a U on Mo or W can also open a gap in a crystal that is really a metal.", "r²SCAN+U can choose the wrong magnetic order, or give one to a crystal that really has none."], "caution": "The crystal's structure or ground state is in some doubt; see the notes after the results.", "values": {"curie_temperature_K": 0.43, "mean_field_temperature_K": 0.63, "curie_weiss_temperature_K": 0.63, "model_keeps_the_order": true, "magnon_bandwidth_meV": 0.25, "spin_wave_stiffness_meV_Å2": 0.72, "exchange_stiffness_pJ_per_m": 0.0, "mean_spins_with_what_they_induce_μB": {"Mo": 2.0}, "chief_couplings": [{"pair": "Mo–Mo", "distance_Å": 5.3, "neighbours": 4, "J_meV": 0.03}, {"pair": "Mo–Mo", "distance_Å": 5.5, "neighbours": 2, "J_meV": 0.02}, {"pair": "Mo–Mo", "distance_Å": 6.54, "neighbours": 2, "J_meV": 0.0}, {"pair": "Mo–Mo", "distance_Å": 8.35, "neighbours": 4, "J_meV": 0.0}, {"pair": "Mo–Mo", "distance_Å": 8.42, "neighbours": 2, "J_meV": 0.0}, {"pair": "Mo–Mo", "distance_Å": 8.48, "neighbours": 4, "J_meV": 0.0}, {"pair": "Mo–Mo", "distance_Å": 8.67, "neighbours": 2, "J_meV": 0.0}]}, "structure": {"cell": {"a": 5.499, "b": 9.066, "c": 6.538, "beta": 91.71}, "sites": [["Cs", "2a", 0, 0, 0], ["Li", "2b", 0, 0.6843, 0.5], ["Mo", "2b", 0, 0.3403, 0.5], ["F", "4c", 0.1247, 0.5072, 0.6635], ["F", "4c", 0.1864, 0.2078, 0.6767], ["F", "4c", 0.199, 0.8251, 0.6646]], "relaxed_in": "r²SCAN+U (U = 2.7 eV on Mo)", "starting_structure": "a calculated one from the Alexandria database"}, "ground_state": {"method": "r²SCAN+U", "program": "dft", "energy_above_hull_meV_per_atom": 25, "magnetic_order": "ferromagnetic", "kind_of_order_is_decided_in_this_method": false}, "notes_on_the_results": {"notes": ["They are fitted to E = −Σ J e·e over pairs of unit vectors, so a positive J favours parallel spins. There are 7 couplings, out to 8.7 Å, which take in those of longer bonds. The fit misses the energies by 0.00 meV per spin, where those energies span 0.12 meV per spin.", "All of one atom's couplings add up to: Mo +0.16 meV.", "In the model this order is stable against every small turn, so no spiral, canting or other order lies lower.", "The magnons are from linear spin-wave theory without anisotropy. Their stiffness is the geometric mean of three principal values that run from 0.31 to 1.3 meV Å².", "The remaining notes are on the crystal's structure and ground state.", "The magnetic order is undecided, since the lowest states are too close to rank with confidence."]}, "run_times": {"this_property": ["r²SCAN+U single point, 6 runs (18 atoms, spin-polarised): from 34 s (32 k-points) to 51 s (36 k-points) on 4 vCPUs (Intel Xeon), summing to 4.3 min.", "r²SCAN+U single point, 14 runs (spin-polarised): from 7 s (18 atoms, 32 k-points) to 93 s (36 atoms, 18 k-points) on 16 vCPUs, summing to 7.5 min.", "UppASD, classical Heisenberg Monte Carlo temperature scan with the model's ground state and spin waves (1 spin and 10 couplings per cell, supercells of some thousands of spins): 14 s on 16 vCPUs (Intel Xeon).", "Together these used 2.4 vCPU-hours."]}}